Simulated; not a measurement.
{"material": "amorphous Zr₀.₆Al₀.₄O₁.₈ on monolayer MoS₂", "family": "amorphous insulators on monolayer channels", "design": {"channel": "MoS2", "host": "Zr", "guest": "Al", "share": 0.4, "nitrogen": 0}, "what": "one cell of amorphous Zr₀.₆Al₀.₄O₁.₈", "formula": "Al16Zr24O72", "method": "Quenched from the melt with the learned potential PET-MAD, which also gave the vibrations, and relaxed with its cell in r²SCAN (our DFT code). The gap with vibrations is from one snapshot, so its difference from the gap at rest is noisy. A gap is at Γ. It passes over one filled level for every 20 anions, and up to as many empty ones that are spread over fewer than ten atoms. The optical permittivity is from r²SCAN in VASP.", "check_against_measurements": {"summary": "This method failed its check, against 20 barriers for holes by photoemission on MoS₂ and WS₂ of one or more layers. A change of insulator was 1.31 eV off (root mean square), where 0.5 was allowed and predicting no change gives 1.28. The values were 1.0 eV off, and the worst, one each of TiO₂ and ZnO, 2.5 eV. Three changes of channel on silica were 0.95 eV off, against 0.57. Six conduction edges by internal photoemission were from 0.4 eV too low to 1.4 eV too high. These figures are from before hydrogen was tethered to the anions in the melt. The channel's gap, which the barrier for electrons subtracts, is unchecked, as are the density, the permittivity and the bonds.", "properties": {}}, "caveats": ["By our own rule, a cell is partly crystallised if its cations' strongest Bragg peak is over half a perfect crystal's. Glassy ones have 0.15 to 0.4 of it, and some lie between.", "The hybrid's gaps of these glasses can miss those of real films by about 2 eV either way. Silica's is 9.9 eV against a measured 8.9 (Afanas'ev and Stesmans, 2000)."], "quench_ps": 13.8, "partly_crystallised": false, "density_g_cm3": 4.326, "optical_permittivity_zz": 3.694, "gap_ev": {"r2scan": 4.375, "hse06": 5.471, "dielectric_dependent_pbe0": 6.443, "dielectric_dependent_pbe0_with_vibrations": 6.153}, "cations": {"Al": {"anions_around": 4.5, "median_bond_angstrom": 1.796}, "Zr": {"anions_around": 6.292, "median_bond_angstrom": 2.116}}, "largest_force_left_ev_angstrom": 0.031, "structure_from_learned_potential": {"lattice_angstrom": [[11.35, 0.0, 0.0], [0.0, 11.35, 0.0], [0.0, 0.0, 11.35]], "sites_fractional": [["Zr", 0.5337, 0.9888, 0.0834], ["Al", 0.9704, 0.0846, 0.8861], ["O", 0.4426, 0.8574, 0.176], ["Zr", 0.0473, 0.5368, 0.8651], ["O", 0.4949, 0.0932, 0.2355], ["O", 0.8838, 0.0596, 0.0166], ["Zr", 0.7937, 0.685, 0.6796], ["Zr", 0.2117, 0.9832, 0.0604], ["Zr", 0.5648, 0.4707, 0.862], ["O", 0.452, 0.8379, 0.4216], ["Zr", 0.2681, 0.395, 0.6634], ["O", 0.9704, 0.2147, 0.807], ["O", 0.8529, 0.8194, 0.6045], ["O", 0.5628, 0.6373, 0.8056], ["O", 0.522, 0.6494, 0.2413], ["O", 0.3678, 0.2683, 0.5866], ["O", 0.6572, 0.982, 0.9228], ["O", 0.7157, 0.4054, 0.8707], ["O", 0.7821, 0.5625, 0.5555], ["Zr", 0.781, 0.8366, 0.246], ["O", 0.4505, 0.0496, 0.533], ["O", 0.8153, 0.2612, 0.1054], ["O", 0.6051, 0.7618, 0.6185], ["Zr", 0.6504, 0.1754, 0.2943], ["O", 0.206, 0.8181, 0.1442], ["Zr", 0.5804, 0.9283, 0.5222], ["O", 0.6614, 0.8376, 0.105], ["O", 0.542, 0.2165, 0.7575], ["O", 0.3712, 0.0543, 0.0073], ["O", 0.8834, 0.7949, 0.078], ["O", 0.4344, 0.4134, 0.978], ["Zr", 0.2875, 0.0951, 0.5494], ["Zr", 0.8337, 0.3991, 0.5331], ["Al", 0.8414, 0.3195, 0.8358], ["O", 0.1085, 0.4172, 0.7378], ["O", 0.1891, 0.4432, 0.267], ["Zr", 0.466, 0.6154, 0.642], ["Zr", 0.3983, 0.244, 0.2825], ["O", 0.4814, 0.8435, 0.9496], ["Al", 0.7366, 0.1541, 0.0196], ["Al", 0.9449, 0.6623, 0.1253], ["Zr", 0.5056, 0.7146, 0.073], ["O", 0.7337, 0.7782, 0.8351], ["O", 0.7294, 0.2521, 0.5554], ["O", 0.8812, 0.9678, 0.28], ["O", 0.9857, 0.2964, 0.5299], ["Al", 0.9473, 0.9281, 0.6571], ["O", 0.1249, 0.0761, 0.9134], ["O", 0.4842, 0.5983, 0.4639], ["Zr", 0.2275, 0.8295, 0.7569], ["Al", 0.845, 0.5376, 0.2941], ["O", 0.2024, 0.8526, 0.9284], ["O", 0.5701, 0.2977, 0.1838], ["O", 0.556, 0.4453, 0.657], ["Al", 0.1668, 0.076, 0.3102], ["Al", 0.1814, 0.375, 0.1255], ["O", 0.0645, 0.6422, 0.0344], ["Al", 0.5413, 0.7141, 0.3801], ["Zr", 0.3104, 0.8548, 0.3023], ["O", 0.6856, 0.0451, 0.4415], ["Al", 0.9166, 0.3761, 0.084], ["O", 0.2147, 0.9753, 0.4288], ["O", 0.3018, 0.2461, 0.84], ["O", 0.3944, 0.776, 0.7106], ["O", 0.0384, 0.3124, 0.1583], ["O", 0.3431, 0.6408, 0.0291], ["O", 0.9358, 0.4513, 0.3806], ["O", 0.3061, 0.5574, 0.5843], ["O", 0.9307, 0.633, 0.7842], ["O", 0.5319, 0.2503, 0.4096], ["Zr", 0.5639, 0.8326, 0.7936], ["Al", 0.8143, 0.1266, 0.4921], ["O", 0.6058, 0.9865, 0.7043], ["O", 0.5956, 0.5588, 0.0434], ["O", 0.9173, 0.9543, 0.8158], ["O", 0.9393, 0.4047, 0.9361], ["O", 0.2757, 0.0087, 0.719], ["Zr", 0.9238, 0.1215, 0.2051], ["O", 0.8855, 0.5158, 0.1428], ["Al", 0.6291, 0.1057, 0.8189], ["Al", 0.2105, 0.131, 0.7947], ["O", 0.7044, 0.4835, 0.3139], ["Al", 0.3107, 0.5212, 0.9272], ["O", 0.6705, 0.8016, 0.3805], ["Al", 0.0238, 0.2888, 0.6812], ["O", 0.762, 0.1803, 0.8635], ["O", 0.2562, 0.1976, 0.3809], ["O", 0.0414, 0.1618, 0.3437], ["O", 0.1932, 0.4089, 0.4895], ["Zr", 0.4058, 0.2355, 0.9772], ["O", 0.9106, 0.0561, 0.5828], ["O", 0.8845, 0.6873, 0.2738], ["Zr", 0.5478, 0.2799, 0.5967], ["O", 0.284, 0.0195, 0.2241], ["O", 0.0819, 0.0507, 0.1637], ["O", 0.8835, 0.383, 0.6997], ["O", 0.088, 0.8609, 0.6682], ["Zr", 0.8083, 0.887, 0.9486], ["O", 0.5727, 0.1637, 0.9839], ["O", 0.2622, 0.6883, 0.3456], ["Al", 0.2018, 0.7192, 0.0165], ["O", 0.7013, 0.0674, 0.1525], ["O", 0.1894, 0.4445, 0.9886], ["Zr", 0.5713, 0.4732, 0.2037], ["O", 0.418, 0.4293, 0.295], ["O", 0.1596, 0.2009, 0.6612], ["O", 0.2996, 0.2671, 0.1256], ["Zr", 0.0784, 0.3364, 0.3751], ["O", 0.2017, 0.6389, 0.8546], ["O", 0.3743, 0.492, 0.7837], ["Zr", 0.3045, 0.5319, 0.3976], ["O", 0.8225, 0.1988, 0.3472]]}, "structure_after_r2scan": {"lattice_angstrom": [[11.548, -0.019, -0.229], [-0.019, 11.221, -0.076], [-0.229, -0.076, 11.181]], "sites_fractional": [["Zr", 0.5417, 0.987, 0.0876], ["Al", 0.9814, 0.0884, 0.8857], ["O", 0.4283, 0.86, 0.1715], ["Zr", 0.0435, 0.5392, 0.8652], ["O", 0.5113, 0.0761, 0.248], ["O", 0.8939, 0.0594, 0.0128], ["Zr", 0.7942, 0.6836, 0.665], ["Zr", 0.2188, 0.9935, 0.0657], ["Zr", 0.564, 0.477, 0.8689], ["O", 0.4531, 0.8337, 0.4213], ["Zr", 0.2679, 0.3983, 0.6669], ["O", 0.9683, 0.2158, 0.8041], ["O", 0.8625, 0.8148, 0.5939], ["O", 0.5604, 0.6438, 0.8118], ["O", 0.5143, 0.6413, 0.2416], ["O", 0.369, 0.2735, 0.589], ["O", 0.6795, 0.9777, 0.9237], ["O", 0.7124, 0.4082, 0.8677], ["O", 0.778, 0.5576, 0.537], ["Zr", 0.7755, 0.8346, 0.2563], ["O", 0.4488, 0.0527, 0.5259], ["O", 0.8152, 0.2584, 0.1053], ["O", 0.6056, 0.7599, 0.6165], ["Zr", 0.6529, 0.187, 0.2894], ["O", 0.2, 0.8286, 0.1495], ["Zr", 0.5799, 0.9306, 0.5181], ["O", 0.6458, 0.8352, 0.1277], ["O", 0.5477, 0.2167, 0.7484], ["O", 0.3774, 0.0601, 0.0188], ["O", 0.8693, 0.7927, 0.08], ["O", 0.4361, 0.4212, 0.9984], ["Zr", 0.2907, 0.0986, 0.5541], ["Zr", 0.835, 0.3929, 0.5257], ["Al", 0.8373, 0.3221, 0.8307], ["O", 0.1114, 0.4227, 0.7404], ["O", 0.1804, 0.4482, 0.2673], ["Zr", 0.4654, 0.6186, 0.6421], ["Zr", 0.3924, 0.2141, 0.2821], ["O", 0.4895, 0.8519, 0.9487], ["Al", 0.7444, 0.1438, 0.0139], ["Al", 0.9369, 0.6612, 0.127], ["Zr", 0.4996, 0.72, 0.0756], ["O", 0.7416, 0.7773, 0.823], ["O", 0.728, 0.25, 0.5561], ["O", 0.8852, 0.9634, 0.2848], ["O", 0.9894, 0.3015, 0.5313], ["Al", 0.959, 0.9241, 0.6491], ["O", 0.1335, 0.088, 0.9181], ["O", 0.4829, 0.5919, 0.4641], ["Zr", 0.2341, 0.8278, 0.758], ["Al", 0.8279, 0.5258, 0.2834], ["O", 0.2072, 0.8608, 0.9312], ["O", 0.5395, 0.2798, 0.1658], ["O", 0.5521, 0.452, 0.6626], ["Al", 0.1648, 0.0792, 0.3148], ["Al", 0.1795, 0.3719, 0.1269], ["O", 0.0569, 0.6513, 0.0372], ["Al", 0.5394, 0.7074, 0.3823], ["Zr", 0.3086, 0.8556, 0.3069], ["O", 0.6855, 0.0426, 0.436], ["Al", 0.9164, 0.3719, 0.082], ["O", 0.2148, 0.9749, 0.4297], ["O", 0.3148, 0.2514, 0.8471], ["O", 0.3979, 0.7826, 0.7107], ["O", 0.0389, 0.3086, 0.1558], ["O", 0.336, 0.6479, 0.0356], ["O", 0.9258, 0.4437, 0.3705], ["O", 0.3072, 0.5616, 0.587], ["O", 0.9286, 0.6352, 0.7786], ["O", 0.533, 0.2515, 0.4041], ["Zr", 0.5716, 0.8323, 0.7951], ["Al", 0.8114, 0.1219, 0.4932], ["O", 0.6065, 0.9864, 0.7024], ["O", 0.593, 0.5667, 0.0422], ["O", 0.9379, 0.9521, 0.8111], ["O", 0.9384, 0.4052, 0.934], ["O", 0.2798, 0.0133, 0.7242], ["Zr", 0.9241, 0.1152, 0.2093], ["O", 0.8816, 0.5132, 0.1361], ["Al", 0.6303, 0.1062, 0.8162], ["Al", 0.2199, 0.1374, 0.8009], ["O", 0.6933, 0.4533, 0.286], ["Al", 0.3078, 0.5227, 0.9355], ["O", 0.667, 0.7957, 0.3873], ["Al", 0.0262, 0.2936, 0.685], ["O", 0.7632, 0.1812, 0.859], ["O", 0.2515, 0.2034, 0.3884], ["O", 0.0401, 0.1618, 0.3485], ["O", 0.1905, 0.4136, 0.4923], ["Zr", 0.4171, 0.2375, 0.9906], ["O", 0.9142, 0.054, 0.5806], ["O", 0.8686, 0.6794, 0.2749], ["Zr", 0.5472, 0.2866, 0.5924], ["O", 0.2932, 0.0409, 0.2356], ["O", 0.0856, 0.0482, 0.1686], ["O", 0.8843, 0.3888, 0.6982], ["O", 0.0984, 0.8591, 0.6597], ["Zr", 0.8286, 0.8848, 0.9346], ["O", 0.5773, 0.1522, 0.9732], ["O", 0.2673, 0.6886, 0.3462], ["Al", 0.1953, 0.7257, 0.0195], ["O", 0.7092, 0.0692, 0.1526], ["O", 0.1875, 0.4478, 0.9923], ["Zr", 0.544, 0.4629, 0.1888], ["O", 0.4068, 0.4181, 0.2927], ["O", 0.1636, 0.2078, 0.6677], ["O", 0.2937, 0.2627, 0.1266], ["Zr", 0.0749, 0.3397, 0.375], ["O", 0.1954, 0.6445, 0.8577], ["O", 0.3734, 0.4947, 0.7948], ["Zr", 0.3033, 0.5269, 0.3954], ["O", 0.8232, 0.1987, 0.3516]]}, "run_times": ["r²SCAN and HSE06 on the channel in our DFT code, 2 runs (3 to 12 atoms): 8 to 30 s each on 16 vCPUs (AMD EPYC, Intel Xeon).", "melt, quench and vibrations of the glass with PET-MAD, 6 runs (112 atoms): 2,454 to 3,212 s each on 4 vCPUs (AMD EPYC).", "r²SCAN relaxation of the glass in our DFT code, 6 runs (112 atoms): 98 to 473 s each on 16 vCPUs (AMD EPYC, Intel Xeon).", "levels of the glass in our DFT code, once with HSE06 and twice with dielectric-dependent PBE0, 6 runs (112 atoms): 279 to 484 s each on 16 vCPUs (AMD EPYC, Intel Xeon).", "melt and quench of the film with PET-MAD, 16 runs (124 atoms): 737 to 2,290 s each on 4 vCPUs (AMD EPYC, Intel Xeon).", "relaxation of the sheet on the film with PET-MAD and D3, 16 runs (160 atoms): 459 to 663 s each on 4 vCPUs (AMD EPYC).", "r²SCAN+rVV10 relaxation of the stack in our DFT code, 16 runs (160 atoms): 52 to 189 s each on 16 vCPUs (AMD EPYC, Intel Xeon)."]}